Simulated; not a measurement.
{"formula": "Sr2PuHfO6", "space_group": "C2/m", "property": "magnetic ordering temperature, exchange couplings and magnons", "method": {"name": "r²SCAN+U (U = 1 eV on Pu) fit to collinear orders' energies, with a classical Monte Carlo", "program": "The DFT code and UppASD 6.0.2", "known_error": "Our tests had too few crystals with such spins to give its error."}, "notes": ["These values belong to the calculated collinear order, which may well not be the real one, and another order would have others.", "The couplings are from the energies of collinear orders, with the relaxed crystal held. 18 runs were made, in cells of up to 40 atoms. The k-meshes have 16 to 36 points.", "The Curie–Weiss temperature is much rougher than an ordering temperature, and can have the wrong sign where couplings compete.", "With the same couplings, quantum spins S would have mean-field and Curie–Weiss temperatures (S + 1)/S times as large as these classical ones.", "With a U the couplings and magnons may still be too strong. Classical spins order too low, which can hide that in the temperature.", "The remaining notes are on the crystal's structure and ground state.", "r²SCAN+U can choose the wrong magnetic order, or give one to a crystal that really has none."], "caution": "Some of these results are doubtful; see the notes after them.", "structure": {"cell": {"a": 10.18, "b": 5.92, "c": 5.961, "beta": 124.77}, "sites": [["Sr", "4i", 0.2469, 0, 0.7295], ["Pu", "2a", 0, 0, 0], ["Hf", "2d", 0, 0.5, 0.5], ["O", "4i", 0.2593, 0, 0.1634], ["O", "8j", 0.0559, 0.2552, 0.3163]], "relaxed_in": "r²SCAN+U (U = 1 eV on Pu)", "starting_structure": "a calculated one from the Open Quantum Materials Database"}, "values": {"curie_temperature_K": null}, "ground_state": {"method": "r²SCAN+U", "program": "dft", "energy_above_hull_meV_per_atom": 40, "magnetic_order": "ferromagnetic", "kind_of_order_is_decided_in_this_method": false}, "notes_on_the_results": {"notes": ["Because of the f moments of Pu, none of the figures below is given as a value.", "They are fitted to E = −Σ J e·e over pairs of unit vectors, so a positive J favours parallel spins. There are 6 couplings, out to 8.4 Å, which take in those of longer bonds. The fit misses the energies by 0.00 meV per spin, where those energies span 1.1 meV per spin. The spins are Pu 4.0 μB, by the orders' net moments. Spin–orbit coupling is left out, and the functional describes the f moments of Pu badly, so what follows may be far from the truth. One of the orders lies 0.44 meV per spin below the calculated order.", "The chief couplings in meV, each with the first atom's number of such neighbours: Pu–Pu +0.06 (4 at 5.89 Å), −0.06 (2 at 5.92 Å), −0.13 (2 at 5.96 Å), +0.10 (4 at 5.96 Å), +0.13 (2 at 8.36 Å), −0.13 (4 at 8.40 Å).", "All of one atom's couplings add up to: Pu +0.02 meV.", "Cooled in UppASD, the model ends in a spiral with a period of about 13 Å, 0.48 meV per spin below this order. That gain is 97.8% of the cooled state's energy. In that state the Pu–Pu pairs at 5.96 Å that are parallel in this order have a mean cosine of −0.09, and the Pu–Pu pairs at 8.40 Å that are parallel in this order have a mean cosine of −0.94.", "In a classical Monte Carlo (UppASD) the cooled state orders at 2.8 K, against 3.7 K in mean field. That state isn't the collinear order that was calculated. The order's stiffness depends on distant couplings, which stand in for all longer ones, so the Monte Carlo's figure is rough. The Curie–Weiss temperature is +0.08 K for these classical spins.", "The fit has strong couplings of opposite signs at about 8.4 Å. They may stand in for a longer bond that it lacks, in which case its ordering temperature and magnons may be far off.", "The remaining notes are on the crystal's structure and ground state.", "The ground state's moments on plutonium are the spins alone, without the orbital moments that spin–orbit coupling brings. The real moments on plutonium, and their order, may be quite different, or they may vanish.", "The magnetic order is undecided, since the lowest states are too close to rank with confidence.", "The gap depends on the order: in r²SCAN+U and on the same k-points, another state, with opposed spins and no net moment, has a gap that is 0.18 eV wider."]}, "run_times": {"this_property": ["r²SCAN+U single point, 6 runs (20 atoms, spin-polarised): from 82 s (36 k-points) to 1.9 min (32 k-points) on 4 vCPUs (Intel Xeon), summing to 9.9 min.", "r²SCAN+U single point, 12 runs (spin-polarised): from 14 s (20 atoms, 32 k-points) to 1.7 min (40 atoms, 18 k-points) on 16 vCPUs, summing to 11 min.", "UppASD, classical Heisenberg Monte Carlo temperature scan with the model's ground state (1 spin and 9 couplings per cell, supercells of some thousands of spins): 20 s on 16 vCPUs (Intel Xeon).", "Together these used 3.8 vCPU-hours."]}}